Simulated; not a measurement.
{"material": "amorphous La₀.₇Ba₀.₃O₁.₁₆N₀.₁₃ on GaN", "family": "amorphous insulators on GaN and silicon carbide", "design": {"channel": "GaN", "host": "La", "guest": "Ba", "share": 0.3, "nitrogen": 0.1}, "what": "one periodic stack of amorphous La₀.₇Ba₀.₃O₁.₁₆N₀.₁₃ and GaN(0001), with two interfaces", "formula": "Ba12Ga120La28H18N126O54", "method": "Quenched from the melt with the learned potential PET-MAD, and partly relaxed in r²SCAN with the channel's inner planes held. The barriers use this stack's line-up, HSE06 edges for the channel, and dielectric-dependent PBE0 edges for the vibrating glass. The channel is two mirrored halves, whose backs are capped with hydrogen and face each other across a gap.", "check_against_measurements": {"summary": "Barriers for holes were compared with 18 photoemission values from three groups, mostly of simple oxides on GaN. A change of insulator within one group's values was 0.63 eV off, against 1.03 eV for predicting no change, but among the metal oxides alone it was hardly better than predicting no change. Barriers for electrons failed the same check (1.6 eV off, no better than no change), and oxynitrides, the interface's own dipole and the other properties are unchecked.", "properties": {"barrier for holes": {"bar": "missed, with an error in a change of 0.63 eV, where 0.5 was allowed and predicting no change gives 1.03", "least_change_taken_as_resolved": "0.65 eV"}}, "failed": {"barrier for electrons": "an error in a change of 1.63 eV, against a bar of 0.50 and 1.60 for predicting no change"}}, "known_limit": "Against 12 measured cases on GaN and SiC, ten of this method's conduction edges were within about 0.8 eV, as often high as low. MgO's was about 3 eV too low, and that of an oxide of Al and Ti 1.5 eV too high. So a change in the barrier for electrons between insulators was no better than predicting none.", "caveats": ["By our own rule, a cell is partly crystallised if its cations' strongest Bragg peak is over half a perfect crystal's. Glassy ones have 0.15 to 0.4 of it, and some lie between.", "The hybrid's gaps of these glasses can miss those of real films by about 2 eV either way. Silica's is 9.9 eV against a measured 8.9 (Afanas'ev and Stesmans, 2000), and MgO's barriers on GaN are 2.3 eV for holes and 0.1 for electrons, against a measured 1.2 and 2.8 (Supardan and colleagues, 2019)."], "against_photoemission": "This very pair wasn't compared. In the check's La₂O₃ on GaN, the barrier for holes is 0.97 eV below one group's measured value. Nitrogen moves the valence edge, and this design may miss by another amount.", "quench_ps": 13.8, "partly_crystallised": false, "strongest_bragg_peak_of_the_cations": 0.287, "barriers_ev": {"electrons": 1.472, "holes": -1.501}, "r2scan_gap_at_one_k_point_ev": 0.309, "largest_force_left_ev_angstrom": 0.295, "structure_from_learned_potential": {"lattice_angstrom": [[9.567, 5.524, 0.0], [-9.567, 5.524, 0.0], [0.0, 0.0, 50.08]], "sites_fractional": [["Ga", 0.006, 0.5001, 0.5617], ["Ga", 0.163, 0.8364, 0.5634], ["Ga", 0.0009, 0.0049, 0.5603], ["Ga", 0.1681, 0.3339, 0.5621], ["Ga", 0.3374, 0.6715, 0.5608], ["Ga", 0.3399, 0.1763, 0.5637], ["Ga", 0.5036, 0.5061, 0.5508], ["Ga", 0.6735, 0.8361, 0.5606], ["Ga", 0.4979, 0.0001, 0.5526], ["Ga", 0.6702, 0.3372, 0.5511], ["Ga", 0.833, 0.6633, 0.5608], ["Ga", 0.8348, 0.167, 0.5644], ["N", 0.17, 0.6723, 0.5486], ["N", 0.3322, 0.005, 0.5488], ["N", 0.1738, 0.1705, 0.5484], ["N", 0.3335, 0.5022, 0.5473], ["N", 0.5052, 0.8365, 0.5471], ["N", 0.5025, 0.3368, 0.5461], ["N", 0.6714, 0.6705, 0.5459], ["N", 0.8331, 0.0048, 0.5474], ["N", 0.6679, 0.1676, 0.5477], ["N", 0.8395, 0.5009, 0.5466], ["N", 0.9982, 0.8336, 0.5483], ["N", 0.0006, 0.3312, 0.5486], ["Ga", 0.1667, 0.6679, 0.5093], ["Ga", 0.3297, 1.0, 0.5084], ["Ga", 0.1671, 0.1673, 0.5092], ["Ga", 0.3296, 0.4996, 0.5075], ["Ga", 0.5007, 0.8312, 0.5076], ["Ga", 0.4976, 0.3312, 0.5062], ["Ga", 0.6703, 0.67, 0.5069], ["Ga", 0.834, 0.0014, 0.5088], ["Ga", 0.6694, 0.1659, 0.5069], ["Ga", 0.8378, 0.5036, 0.5073], ["Ga", 0.0005, 0.8342, 0.5091], ["Ga", 0.9998, 0.3327, 0.5094], ["N", 0.0, 0.5, 0.4956], ["N", 0.1667, 0.8333, 0.4956], ["N", 0.0, 0.0, 0.4956], ["N", 0.1667, 0.3333, 0.4956], ["N", 0.3333, 0.6667, 0.4956], ["N", 0.3333, 0.1667, 0.4956], ["N", 0.5, 0.5, 0.4956], ["N", 0.6667, 0.8333, 0.4956], ["N", 0.5, 0.0, 0.4956], ["N", 0.6667, 0.3333, 0.4956], ["N", 0.8333, 0.6667, 0.4956], ["N", 0.8333, 0.1667, 0.4956], ["Ga", 0.0, 0.5, 0.4565], ["Ga", 0.1667, 0.8333, 0.4565], ["Ga", 0.0, 0.0, 0.4565], ["Ga", 0.1667, 0.3333, 0.4565], ["Ga", 0.3333, 0.6667, 0.4565], ["Ga", 0.3333, 0.1667, 0.4565], ["Ga", 0.5, 0.5, 0.4565], ["Ga", 0.6667, 0.8333, 0.4565], ["Ga", 0.5, 0.0, 0.4565], ["Ga", 0.6667, 0.3333, 0.4565], ["Ga", 0.8333, 0.6667, 0.4565], ["Ga", 0.8333, 0.1667, 0.4565], ["N", 0.1667, 0.6667, 0.4438], ["N", 0.3333, 1.0, 0.4438], ["N", 0.1667, 0.1667, 0.4438], ["N", 0.3333, 0.5, 0.4438], ["N", 0.5, 0.8333, 0.4438], ["N", 0.5, 0.3333, 0.4438], ["N", 0.6667, 0.6667, 0.4438], ["N", 0.8333, 1.0, 0.4438], ["N", 0.6667, 0.1667, 0.4438], ["N", 0.8333, 0.5, 0.4438], ["N", 0.0, 0.8333, 0.4438], ["N", 1.0, 0.3333, 0.4438], ["Ga", 0.1667, 0.6667, 0.4047], ["Ga", 0.3333, 1.0, 0.4047], ["Ga", 0.1667, 0.1667, 0.4047], ["Ga", 0.3333, 0.5, 0.4047], ["Ga", 0.5, 0.8333, 0.4047], ["Ga", 0.5, 0.3333, 0.4047], ["Ga", 0.6667, 0.6667, 0.4047], ["Ga", 0.8333, 1.0, 0.4047], ["Ga", 0.6667, 0.1667, 0.4047], ["Ga", 0.8333, 0.5, 0.4047], ["Ga", 0.0, 0.8333, 0.4047], ["Ga", 1.0, 0.3333, 0.4047], ["N", 0.0, 0.5, 0.3919], ["N", 0.1667, 0.8333, 0.3919], ["N", 0.0, 0.0, 0.3919], ["N", 0.1667, 0.3333, 0.3919], ["N", 0.3333, 0.6667, 0.3919], ["N", 0.3333, 0.1667, 0.3919], ["N", 0.5, 0.5, 0.3919], ["N", 0.6667, 0.8333, 0.3919], ["N", 0.5, 0.0, 0.3919], ["N", 0.6667, 0.3333, 0.3919], ["N", 0.8333, 0.6667, 0.3919], ["N", 0.8333, 0.1667, 0.3919], ["Ga", 0.0, 0.5, 0.3528], ["Ga", 0.1667, 0.8333, 0.3528], ["Ga", 0.0, 0.0, 0.3528], ["Ga", 0.1667, 0.3333, 0.3528], ["Ga", 0.3333, 0.6667, 0.3528], ["Ga", 0.3333, 0.1667, 0.3528], ["Ga", 0.5, 0.5, 0.3528], ["Ga", 0.6667, 0.8333, 0.3528], ["Ga", 0.5, 0.0, 0.3528], ["Ga", 0.6667, 0.3333, 0.3528], ["Ga", 0.8333, 0.6667, 0.3528], ["Ga", 0.8333, 0.1667, 0.3528], ["N", 0.1667, 0.6667, 0.34], ["N", 0.3333, 1.0, 0.34], ["N", 0.1667, 0.1667, 0.34], ["N", 0.3333, 0.5, 0.34], ["N", 0.5, 0.8333, 0.34], ["N", 0.5, 0.3333, 0.34], ["N", 0.6667, 0.6667, 0.34], ["N", 0.8333, 1.0, 0.34], ["N", 0.6667, 0.1667, 0.34], ["N", 0.8333, 0.5, 0.34], ["N", 0.0, 0.8333, 0.34], ["N", 1.0, 0.3333, 0.34], ["H", 0.3333, 1.0, 0.3197], ["H", 0.1667, 0.1667, 0.3197], ["H", 0.3333, 0.5, 0.3197], ["H", 0.5, 0.8333, 0.3197], ["H", 0.6667, 0.6667, 0.3197], ["H", 0.6667, 0.1667, 0.3197], ["H", 0.8333, 0.5, 0.3197], ["H", 0.0, 0.8333, 0.3197], ["H", 1.0, 0.3333, 0.3197], ["Ga", 0.0044, 0.5009, 0.999], ["Ga", 0.1691, 0.8336, 0.0118], ["Ga", 0.003, 0.0026, 0.0081], ["Ga", 0.1584, 0.3221, 0.9972], ["Ga", 0.337, 0.6779, 0.9975], ["Ga", 0.3438, 0.1482, 0.9979], ["Ga", 0.4841, 0.4879, 0.998], ["Ga", 0.6691, 0.8309, 0.9952], ["Ga", 0.4879, 0.0092, 0.9999], ["Ga", 0.6671, 0.3414, 0.9981], ["Ga", 0.8419, 0.6679, 0.0007], ["Ga", 0.8248, 0.1625, 0.9994], ["N", 0.1682, 0.6655, 0.0136], ["N", 0.3305, 0.9969, 0.0187], ["N", 0.1775, 0.1648, 0.0112], ["N", 0.3238, 0.5003, 0.0106], ["N", 0.5057, 0.8427, 0.0105], ["N", 0.4947, 0.328, 0.0118], ["N", 0.6638, 0.66, 0.0103], ["N", 0.8326, 0.9981, 0.0124], ["N", 0.6632, 0.1712, 0.0121], ["N", 0.8383, 0.5008, 0.0128], ["N", 0.0006, 0.8348, 0.0153], ["N", 0.9958, 0.3284, 0.0118], ["Ga", 0.1671, 0.6624, 0.0531], ["Ga", 0.3361, 0.0028, 0.0557], ["Ga", 0.1717, 0.1699, 0.052], ["Ga", 0.3324, 0.5003, 0.0506], ["Ga", 0.501, 0.835, 0.0505], ["Ga", 0.5002, 0.3333, 0.0511], ["Ga", 0.6651, 0.6656, 0.0505], ["Ga", 0.8298, 0.9995, 0.0523], ["Ga", 0.6663, 0.168, 0.0513], ["Ga", 0.8335, 0.4989, 0.0517], ["Ga", 0.9975, 0.8319, 0.0548], ["Ga", 0.9994, 0.3323, 0.0511], ["N", 0.0, 0.5, 0.0646], ["N", 0.1667, 0.8333, 0.0646], ["N", 0.0, 0.0, 0.0646], ["N", 0.1667, 0.3333, 0.0646], ["N", 0.3333, 0.6667, 0.0646], ["N", 0.3333, 0.1667, 0.0646], ["N", 0.5, 0.5, 0.0646], ["N", 0.6667, 0.8333, 0.0646], ["N", 0.5, 0.0, 0.0646], ["N", 0.6667, 0.3333, 0.0646], ["N", 0.8333, 0.6667, 0.0646], ["N", 0.8333, 0.1667, 0.0646], ["Ga", 0.0, 0.5, 0.1037], ["Ga", 0.1667, 0.8333, 0.1037], ["Ga", 0.0, 0.0, 0.1037], ["Ga", 0.1667, 0.3333, 0.1037], ["Ga", 0.3333, 0.6667, 0.1037], ["Ga", 0.3333, 0.1667, 0.1037], ["Ga", 0.5, 0.5, 0.1037], ["Ga", 0.6667, 0.8333, 0.1037], ["Ga", 0.5, 0.0, 0.1037], ["Ga", 0.6667, 0.3333, 0.1037], ["Ga", 0.8333, 0.6667, 0.1037], ["Ga", 0.8333, 0.1667, 0.1037], ["N", 0.1667, 0.6667, 0.1165], ["N", 0.3333, 1.0, 0.1165], ["N", 0.1667, 0.1667, 0.1165], ["N", 0.3333, 0.5, 0.1165], ["N", 0.5, 0.8333, 0.1165], ["N", 0.5, 0.3333, 0.1165], ["N", 0.6667, 0.6667, 0.1165], ["N", 0.8333, 1.0, 0.1165], ["N", 0.6667, 0.1667, 0.1165], ["N", 0.8333, 0.5, 0.1165], ["N", 0.0, 0.8333, 0.1165], ["N", 1.0, 0.3333, 0.1165], ["Ga", 0.1667, 0.6667, 0.1556], ["Ga", 0.3333, 1.0, 0.1556], ["Ga", 0.1667, 0.1667, 0.1556], ["Ga", 0.3333, 0.5, 0.1556], ["Ga", 0.5, 0.8333, 0.1556], ["Ga", 0.5, 0.3333, 0.1556], ["Ga", 0.6667, 0.6667, 0.1556], ["Ga", 0.8333, 1.0, 0.1556], ["Ga", 0.6667, 0.1667, 0.1556], ["Ga", 0.8333, 0.5, 0.1556], ["Ga", 0.0, 0.8333, 0.1556], ["Ga", 1.0, 0.3333, 0.1556], ["N", 0.0, 0.5, 0.1684], ["N", 0.1667, 0.8333, 0.1684], ["N", 0.0, 0.0, 0.1684], ["N", 0.1667, 0.3333, 0.1684], ["N", 0.3333, 0.6667, 0.1684], ["N", 0.3333, 0.1667, 0.1684], ["N", 0.5, 0.5, 0.1684], ["N", 0.6667, 0.8333, 0.1684], ["N", 0.5, 0.0, 0.1684], ["N", 0.6667, 0.3333, 0.1684], ["N", 0.8333, 0.6667, 0.1684], ["N", 0.8333, 0.1667, 0.1684], ["Ga", 0.0, 0.5, 0.2074], ["Ga", 0.1667, 0.8333, 0.2074], ["Ga", 0.0, 0.0, 0.2074], ["Ga", 0.1667, 0.3333, 0.2074], ["Ga", 0.3333, 0.6667, 0.2074], ["Ga", 0.3333, 0.1667, 0.2074], ["Ga", 0.5, 0.5, 0.2074], ["Ga", 0.6667, 0.8333, 0.2074], ["Ga", 0.5, 0.0, 0.2074], ["Ga", 0.6667, 0.3333, 0.2074], ["Ga", 0.8333, 0.6667, 0.2074], ["Ga", 0.8333, 0.1667, 0.2074], ["N", 0.1667, 0.6667, 0.2202], ["N", 0.3333, 1.0, 0.2202], ["N", 0.1667, 0.1667, 0.2202], ["N", 0.3333, 0.5, 0.2202], ["N", 0.5, 0.8333, 0.2202], ["N", 0.5, 0.3333, 0.2202], ["N", 0.6667, 0.6667, 0.2202], ["N", 0.8333, 1.0, 0.2202], ["N", 0.6667, 0.1667, 0.2202], ["N", 0.8333, 0.5, 0.2202], ["N", 0.0, 0.8333, 0.2202], ["N", 1.0, 0.3333, 0.2202], ["H", 0.3333, 1.0, 0.2406], ["H", 0.1667, 0.1667, 0.2406], ["H", 0.3333, 0.5, 0.2406], ["H", 0.5, 0.8333, 0.2406], ["H", 0.6667, 0.6667, 0.2406], ["H", 0.6667, 0.1667, 0.2406], ["H", 0.8333, 0.5, 0.2406], ["H", 0.0, 0.8333, 0.2406], ["H", 1.0, 0.3333, 0.2406], ["O", 0.1215, 0.2783, 0.9616], ["O", 0.4529, 0.4692, 0.9611], ["La", 0.4289, 0.149, 0.8355], ["O", 0.005, 0.5995, 0.6577], ["O", 0.3735, 0.6305, 0.6477], ["O", 0.371, 0.1211, 0.7934], ["O", 0.1787, 0.6118, 0.8445], ["N", 0.6821, 0.8517, 0.726], ["La", 0.0419, 0.7737, 0.817], ["La", 0.2776, 0.0579, 0.6334], ["O", 0.3663, 0.6834, 0.5965], ["O", 0.8936, 0.3626, 0.7366], ["La", 0.0902, 0.562, 0.7576], ["La", 0.5795, 0.6937, 0.8837], ["La", 0.0114, 0.8877, 0.8825], ["La", 0.9201, 0.0275, 0.939], ["Ba", 0.1639, 0.1862, 0.7882], ["O", 0.3372, 0.7189, 0.961], ["O", 0.9403, 0.8393, 0.7026], ["N", 0.203, 0.9451, 0.8529], ["O", 0.0246, 0.3006, 0.6711], ["O", 0.0879, 0.9637, 0.9294], ["La", 0.298, 0.8092, 0.8712], ["O", 0.7633, 0.1094, 0.7877], ["N", 0.4079, 0.0564, 0.9683], ["La", 0.7964, 0.1062, 0.7437], ["La", 0.1751, 0.6707, 0.6242], ["O", 0.6788, 0.3861, 0.9619], ["Ba", 0.7693, 0.4069, 0.6215], ["O", 0.4604, 0.5226, 0.7063], ["O", 0.1123, 0.7917, 0.7488], ["O", 0.0921, 0.7315, 0.9028], ["O", 0.9737, 0.9161, 0.7958], ["O", 0.6815, 0.2731, 0.6676], ["Ba", 0.1367, 0.3619, 0.8684], ["O", 0.1562, 0.5813, 0.7104], ["O", 0.9131, 0.5418, 0.7903], ["O", 0.022, 0.3695, 0.9105], ["La", 0.9131, 0.8367, 0.7506], ["La", 0.011, 0.1991, 0.6263], ["La", 0.5425, 0.8511, 0.6266], ["La", 0.6817, 0.6148, 0.946], ["O", 0.0042, 0.5012, 0.5977], ["La", 0.5107, 0.6605, 0.7463], ["O", 0.4987, 0.8525, 0.9003], ["O", 0.0023, 0.0782, 0.7442], ["Ba", 0.39, 0.9543, 0.7638], ["O", 0.1011, 0.4041, 0.7924], ["O", 0.356, 0.5233, 0.8989], ["O", 0.3943, 0.2243, 0.5985], ["Ba", 0.8399, 0.506, 0.8758], ["O", 0.3654, 0.9021, 0.6431], ["O", 0.6485, 0.1794, 0.9133], ["O", 0.3473, 0.6926, 0.7731], ["O", 0.5018, 0.9976, 0.8504], ["La", 0.419, 0.4738, 0.6203], ["O", 0.7988, 0.6242, 0.5958], ["La", 0.2406, 0.491, 0.9386], ["O", 0.5889, 0.1204, 0.7335], ["La", 0.7126, 0.7213, 0.6888], ["Ba", 0.4517, 0.2395, 0.9323], ["O", 0.3483, 0.3852, 0.8226], ["O", 0.1895, 0.3479, 0.5985], ["O", 0.7188, 0.8631, 0.6527], ["O", 0.6766, 0.5584, 0.9027], ["Ba", 0.5397, 0.0346, 0.6865], ["Ba", 0.7789, 0.9341, 0.8211], ["O", 0.7932, 0.138, 0.9627], ["La", 0.6988, 0.0771, 0.878], ["N", 0.8217, 0.954, 0.8966], ["Ba", 0.643, 0.5373, 0.8171], ["La", 0.8972, 0.4206, 0.6903], ["La", 0.5219, 0.3567, 0.6814], ["Ba", 0.1412, 0.8009, 0.6948], ["O", 0.6749, 0.812, 0.5964], ["O", 0.0365, 0.5269, 0.9626], ["O", 0.0593, 0.0151, 0.6464], ["La", 0.8676, 0.3205, 0.8111], ["O", 0.1631, 0.8529, 0.5999], ["O", 0.9017, 0.7088, 0.9654], ["O", 0.989, 0.0185, 0.596], ["O", 0.3095, 0.3317, 0.6541], ["La", 0.2596, 0.4893, 0.6827], ["Ba", 0.6885, 0.394, 0.7519], ["La", 0.8484, 0.3377, 0.9395], ["O", 0.8132, 0.1689, 0.6004], ["O", 0.3408, 0.1013, 0.6817], ["La", 0.5477, 0.9303, 0.9431], ["O", 0.6813, 0.3338, 0.8365], ["N", 0.689, 0.8365, 0.9578], ["La", 0.319, 0.5725, 0.8143], ["O", 0.6727, 0.6298, 0.7683], ["O", 0.5504, 0.7047, 0.8389], ["Ba", 0.0935, 0.1086, 0.6939], ["O", 0.6129, 0.5204, 0.6477], ["La", 0.8672, 0.822, 0.622], ["O", 0.8861, 0.1933, 0.8463], ["O", 0.7324, 0.5007, 0.7061], ["N", 0.8768, 0.719, 0.8484], ["La", 0.1206, 0.7857, 0.9459]]}, "structure_after_r2scan": {"lattice_angstrom": [[9.567, 5.524, 0.0], [-9.567, 5.524, 0.0], [0.0, 0.0, 50.08]], "sites_fractional": [["Ga", 0.0029, 0.4976, 0.5615], ["Ga", 0.16, 0.8312, 0.5639], ["Ga", 0.9988, 0.0008, 0.561], ["Ga", 0.1654, 0.3312, 0.5621], ["Ga", 0.3347, 0.6695, 0.561], ["Ga", 0.3361, 0.1718, 0.564], ["Ga", 0.5037, 0.5059, 0.5523], ["Ga", 0.6718, 0.8359, 0.5612], ["Ga", 0.497, 0.999, 0.5538], ["Ga", 0.6686, 0.337, 0.5529], ["Ga", 0.8291, 0.6593, 0.5611], ["Ga", 0.8356, 0.1664, 0.5645], ["N", 0.1679, 0.6694, 0.5482], ["N", 0.3303, 0.0017, 0.5489], ["N", 0.171, 0.1672, 0.5483], ["N", 0.3329, 0.5005, 0.5474], ["N", 0.5034, 0.8355, 0.5471], ["N", 0.5003, 0.3352, 0.5465], ["N", 0.6698, 0.6705, 0.5459], ["N", 0.8326, 0.0035, 0.5475], ["N", 0.6669, 0.1673, 0.548], ["N", 0.8373, 0.4991, 0.5462], ["N", 0.9956, 0.8298, 0.5484], ["N", 0.9998, 0.3302, 0.5481], ["Ga", 0.1663, 0.6676, 0.5095], ["Ga", 0.3296, 0.9995, 0.5089], ["Ga", 0.1666, 0.1667, 0.5096], ["Ga", 0.33, 0.4994, 0.5081], ["Ga", 0.5007, 0.8315, 0.508], ["Ga", 0.4978, 0.3315, 0.507], ["Ga", 0.6698, 0.6698, 0.5074], ["Ga", 0.8339, 0.0012, 0.5092], ["Ga", 0.6693, 0.1661, 0.5076], ["Ga", 0.837, 0.5028, 0.5076], ["Ga", 0.9999, 0.8335, 0.5095], ["Ga", 0.9998, 0.3326, 0.5095], ["N", 0.0, 0.5, 0.4956], ["N", 0.1667, 0.8333, 0.4956], ["N", 0.0, 0.0, 0.4956], ["N", 0.1667, 0.3333, 0.4956], ["N", 0.3333, 0.6667, 0.4956], ["N", 0.3333, 0.1667, 0.4956], ["N", 0.5, 0.5, 0.4956], ["N", 0.6667, 0.8333, 0.4956], ["N", 0.5, 0.0, 0.4956], ["N", 0.6667, 0.3333, 0.4956], ["N", 0.8333, 0.6667, 0.4956], ["N", 0.8333, 0.1667, 0.4956], ["Ga", 0.0, 0.5, 0.4565], ["Ga", 0.1667, 0.8333, 0.4565], ["Ga", 0.0, 0.0, 0.4565], ["Ga", 0.1667, 0.3333, 0.4565], ["Ga", 0.3333, 0.6667, 0.4565], ["Ga", 0.3333, 0.1667, 0.4565], ["Ga", 0.5, 0.5, 0.4565], ["Ga", 0.6667, 0.8333, 0.4565], ["Ga", 0.5, 0.0, 0.4565], ["Ga", 0.6667, 0.3333, 0.4565], ["Ga", 0.8333, 0.6667, 0.4565], ["Ga", 0.8333, 0.1667, 0.4565], ["N", 0.1667, 0.6667, 0.4438], ["N", 0.3333, 1.0, 0.4438], ["N", 0.1667, 0.1667, 0.4438], ["N", 0.3333, 0.5, 0.4438], ["N", 0.5, 0.8333, 0.4438], ["N", 0.5, 0.3333, 0.4438], ["N", 0.6667, 0.6667, 0.4438], ["N", 0.8333, 1.0, 0.4438], ["N", 0.6667, 0.1667, 0.4438], ["N", 0.8333, 0.5, 0.4438], ["N", 0.0, 0.8333, 0.4438], ["N", 1.0, 0.3333, 0.4438], ["Ga", 0.1667, 0.6667, 0.4047], ["Ga", 0.3333, 1.0, 0.4047], ["Ga", 0.1667, 0.1667, 0.4047], ["Ga", 0.3333, 0.5, 0.4047], ["Ga", 0.5, 0.8333, 0.4047], ["Ga", 0.5, 0.3333, 0.4047], ["Ga", 0.6667, 0.6667, 0.4047], ["Ga", 0.8333, 1.0, 0.4047], ["Ga", 0.6667, 0.1667, 0.4047], ["Ga", 0.8333, 0.5, 0.4047], ["Ga", 0.0, 0.8333, 0.4047], ["Ga", 1.0, 0.3333, 0.4047], ["N", 0.0, 0.5, 0.3919], ["N", 0.1667, 0.8333, 0.3919], ["N", 0.0, 0.0, 0.3919], ["N", 0.1667, 0.3333, 0.3919], ["N", 0.3333, 0.6667, 0.3919], ["N", 0.3333, 0.1667, 0.3919], ["N", 0.5, 0.5, 0.3919], ["N", 0.6667, 0.8333, 0.3919], ["N", 0.5, 0.0, 0.3919], ["N", 0.6667, 0.3333, 0.3919], ["N", 0.8333, 0.6667, 0.3919], ["N", 0.8333, 0.1667, 0.3919], ["Ga", 0.0, 0.5, 0.3528], ["Ga", 0.1667, 0.8333, 0.3528], ["Ga", 0.0, 0.0, 0.3528], ["Ga", 0.1667, 0.3333, 0.3528], ["Ga", 0.3333, 0.6667, 0.3528], ["Ga", 0.3333, 0.1667, 0.3528], ["Ga", 0.5, 0.5, 0.3528], ["Ga", 0.6667, 0.8333, 0.3528], ["Ga", 0.5, 0.0, 0.3528], ["Ga", 0.6667, 0.3333, 0.3528], ["Ga", 0.8333, 0.6667, 0.3528], ["Ga", 0.8333, 0.1667, 0.3528], ["N", 0.1667, 0.6667, 0.34], ["N", 0.3333, 1.0, 0.34], ["N", 0.1667, 0.1667, 0.34], ["N", 0.3333, 0.5, 0.34], ["N", 0.5, 0.8333, 0.34], ["N", 0.5, 0.3333, 0.34], ["N", 0.6667, 0.6667, 0.34], ["N", 0.8333, 1.0, 0.34], ["N", 0.6667, 0.1667, 0.34], ["N", 0.8333, 0.5, 0.34], ["N", 0.0, 0.8333, 0.34], ["N", 1.0, 0.3333, 0.34], ["H", 0.3333, 1.0, 0.3197], ["H", 0.1667, 0.1667, 0.3197], ["H", 0.3333, 0.5, 0.3197], ["H", 0.5, 0.8333, 0.3197], ["H", 0.6667, 0.6667, 0.3197], ["H", 0.6667, 0.1667, 0.3197], ["H", 0.8333, 0.5, 0.3197], ["H", 0.0, 0.8333, 0.3197], ["H", 1.0, 0.3333, 0.3197], ["Ga", 0.0039, 0.4985, 0.9986], ["Ga", 0.1714, 0.836, 0.0096], ["Ga", 0.0018, 0.0021, 0.0066], ["Ga", 0.1621, 0.3212, 0.9985], ["Ga", 0.3372, 0.6772, 0.9969], ["Ga", 0.3406, 0.1474, 0.9981], ["Ga", 0.487, 0.4906, 0.9977], ["Ga", 0.6711, 0.8339, 0.9943], ["Ga", 0.4863, 0.0086, 0.9991], ["Ga", 0.6656, 0.3395, 0.9983], ["Ga", 0.8411, 0.6646, 0.0005], ["Ga", 0.8255, 0.1642, 0.9992], ["N", 0.1677, 0.666, 0.013], ["N", 0.3311, 0.9967, 0.0189], ["N", 0.1758, 0.1621, 0.0126], ["N", 0.326, 0.5013, 0.0109], ["N", 0.5053, 0.8425, 0.0102], ["N", 0.4939, 0.3286, 0.0118], ["N", 0.6658, 0.6616, 0.0102], ["N", 0.8329, 0.9996, 0.0123], ["N", 0.6619, 0.1697, 0.0122], ["N", 0.838, 0.4984, 0.013], ["N", 0.0008, 0.8345, 0.0145], ["N", 0.9978, 0.3281, 0.0121], ["Ga", 0.1671, 0.6632, 0.0524], ["Ga", 0.3356, 0.0022, 0.0555], ["Ga", 0.1708, 0.1685, 0.052], ["Ga", 0.3327, 0.5007, 0.0504], ["Ga", 0.501, 0.8353, 0.0499], ["Ga", 0.4997, 0.3331, 0.0508], ["Ga", 0.6652, 0.6659, 0.05], ["Ga", 0.8302, 0.9997, 0.0518], ["Ga", 0.6657, 0.1676, 0.051], ["Ga", 0.8336, 0.4985, 0.0515], ["Ga", 0.9981, 0.8323, 0.0539], ["Ga", 0.9995, 0.3324, 0.0509], ["N", 0.0, 0.5, 0.0646], ["N", 0.1667, 0.8333, 0.0646], ["N", 0.0, 0.0, 0.0646], ["N", 0.1667, 0.3333, 0.0646], ["N", 0.3333, 0.6667, 0.0646], ["N", 0.3333, 0.1667, 0.0646], ["N", 0.5, 0.5, 0.0646], ["N", 0.6667, 0.8333, 0.0646], ["N", 0.5, 0.0, 0.0646], ["N", 0.6667, 0.3333, 0.0646], ["N", 0.8333, 0.6667, 0.0646], ["N", 0.8333, 0.1667, 0.0646], ["Ga", 0.0, 0.5, 0.1037], ["Ga", 0.1667, 0.8333, 0.1037], ["Ga", 0.0, 0.0, 0.1037], ["Ga", 0.1667, 0.3333, 0.1037], ["Ga", 0.3333, 0.6667, 0.1037], ["Ga", 0.3333, 0.1667, 0.1037], ["Ga", 0.5, 0.5, 0.1037], ["Ga", 0.6667, 0.8333, 0.1037], ["Ga", 0.5, 0.0, 0.1037], ["Ga", 0.6667, 0.3333, 0.1037], ["Ga", 0.8333, 0.6667, 0.1037], ["Ga", 0.8333, 0.1667, 0.1037], ["N", 0.1667, 0.6667, 0.1165], ["N", 0.3333, 1.0, 0.1165], ["N", 0.1667, 0.1667, 0.1165], ["N", 0.3333, 0.5, 0.1165], ["N", 0.5, 0.8333, 0.1165], ["N", 0.5, 0.3333, 0.1165], ["N", 0.6667, 0.6667, 0.1165], ["N", 0.8333, 1.0, 0.1165], ["N", 0.6667, 0.1667, 0.1165], ["N", 0.8333, 0.5, 0.1165], ["N", 0.0, 0.8333, 0.1165], ["N", 1.0, 0.3333, 0.1165], ["Ga", 0.1667, 0.6667, 0.1556], ["Ga", 0.3333, 1.0, 0.1556], ["Ga", 0.1667, 0.1667, 0.1556], ["Ga", 0.3333, 0.5, 0.1556], ["Ga", 0.5, 0.8333, 0.1556], ["Ga", 0.5, 0.3333, 0.1556], ["Ga", 0.6667, 0.6667, 0.1556], ["Ga", 0.8333, 1.0, 0.1556], ["Ga", 0.6667, 0.1667, 0.1556], ["Ga", 0.8333, 0.5, 0.1556], ["Ga", 0.0, 0.8333, 0.1556], ["Ga", 1.0, 0.3333, 0.1556], ["N", 0.0, 0.5, 0.1684], ["N", 0.1667, 0.8333, 0.1684], ["N", 0.0, 0.0, 0.1684], ["N", 0.1667, 0.3333, 0.1684], ["N", 0.3333, 0.6667, 0.1684], ["N", 0.3333, 0.1667, 0.1684], ["N", 0.5, 0.5, 0.1684], ["N", 0.6667, 0.8333, 0.1684], ["N", 0.5, 0.0, 0.1684], ["N", 0.6667, 0.3333, 0.1684], ["N", 0.8333, 0.6667, 0.1684], ["N", 0.8333, 0.1667, 0.1684], ["Ga", 0.0, 0.5, 0.2074], ["Ga", 0.1667, 0.8333, 0.2074], ["Ga", 0.0, 0.0, 0.2074], ["Ga", 0.1667, 0.3333, 0.2074], ["Ga", 0.3333, 0.6667, 0.2074], ["Ga", 0.3333, 0.1667, 0.2074], ["Ga", 0.5, 0.5, 0.2074], ["Ga", 0.6667, 0.8333, 0.2074], ["Ga", 0.5, 0.0, 0.2074], ["Ga", 0.6667, 0.3333, 0.2074], ["Ga", 0.8333, 0.6667, 0.2074], ["Ga", 0.8333, 0.1667, 0.2074], ["N", 0.1667, 0.6667, 0.2202], ["N", 0.3333, 1.0, 0.2202], ["N", 0.1667, 0.1667, 0.2202], ["N", 0.3333, 0.5, 0.2202], ["N", 0.5, 0.8333, 0.2202], ["N", 0.5, 0.3333, 0.2202], ["N", 0.6667, 0.6667, 0.2202], ["N", 0.8333, 1.0, 0.2202], ["N", 0.6667, 0.1667, 0.2202], ["N", 0.8333, 0.5, 0.2202], ["N", 0.0, 0.8333, 0.2202], ["N", 1.0, 0.3333, 0.2202], ["H", 0.3333, 1.0, 0.2406], ["H", 0.1667, 0.1667, 0.2406], ["H", 0.3333, 0.5, 0.2406], ["H", 0.5, 0.8333, 0.2406], ["H", 0.6667, 0.6667, 0.2406], ["H", 0.6667, 0.1667, 0.2406], ["H", 0.8333, 0.5, 0.2406], ["H", 0.0, 0.8333, 0.2406], ["H", 1.0, 0.3333, 0.2406], ["O", 0.1403, 0.2679, 0.9636], ["O", 0.4601, 0.4791, 0.9611], ["La", 0.387, 0.1435, 0.8348], ["O", 0.9806, 0.5698, 0.6568], ["O", 0.3545, 0.6037, 0.6478], ["O", 0.343, 0.1104, 0.7917], ["O", 0.1589, 0.6326, 0.8381], ["N", 0.6376, 0.8186, 0.7246], ["La", 0.0186, 0.7462, 0.8177], ["La", 0.2628, 0.0387, 0.6345], ["O", 0.3567, 0.681, 0.5964], ["O", 0.8636, 0.324, 0.7372], ["La", 0.0618, 0.53, 0.7579], ["La", 0.5256, 0.6346, 0.8814], ["La", 0.9887, 0.8666, 0.8826], ["La", 0.9401, 0.0662, 0.9357], ["Ba", 0.1245, 0.1541, 0.7876], ["O", 0.3358, 0.7135, 0.9607], ["O", 0.9147, 0.8079, 0.7031], ["N", 0.174, 0.9291, 0.8525], ["O", 0.0058, 0.2742, 0.6707], ["O", 0.0717, 0.9521, 0.9294], ["La", 0.2841, 0.8042, 0.869], ["O", 0.7495, 0.0738, 0.7908], ["N", 0.3937, 0.0504, 0.9687], ["La", 0.7672, 0.0696, 0.7461], ["La", 0.1623, 0.6537, 0.6252], ["O", 0.6734, 0.3803, 0.9625], ["Ba", 0.7619, 0.3929, 0.6237], ["O", 0.428, 0.4785, 0.7071], ["O", 0.0915, 0.7625, 0.7484], ["O", 0.0871, 0.719, 0.9033], ["O", 0.9449, 0.8875, 0.7953], ["O", 0.6584, 0.2411, 0.6686], ["Ba", 0.089, 0.2765, 0.8718], ["O", 0.1285, 0.5468, 0.7101], ["O", 0.8803, 0.5135, 0.7883], ["O", 0.01, 0.308, 0.9181], ["La", 0.8892, 0.7989, 0.7515], ["La", 0.0087, 0.1848, 0.6272], ["La", 0.5254, 0.827, 0.6289], ["La", 0.6874, 0.6262, 0.9447], ["O", 0.9945, 0.4967, 0.597], ["La", 0.479, 0.6275, 0.7463], ["O", 0.4976, 0.8299, 0.8991], ["O", 0.971, 0.0435, 0.7436], ["Ba", 0.3598, 0.9232, 0.7674], ["O", 0.0634, 0.3714, 0.7931], ["O", 0.3158, 0.476, 0.8979], ["O", 0.3886, 0.2135, 0.5987], ["Ba", 0.8077, 0.4746, 0.8719], ["O", 0.3488, 0.8794, 0.6439], ["O", 0.6315, 0.1599, 0.9147], ["O", 0.3125, 0.6495, 0.7741], ["O", 0.4788, 0.9992, 0.8513], ["La", 0.4083, 0.448, 0.621], ["O", 0.7752, 0.6039, 0.595], ["La", 0.2303, 0.4756, 0.9393], ["O", 0.556, 0.0864, 0.7364], ["La", 0.6875, 0.691, 0.6901], ["Ba", 0.451, 0.2468, 0.9328], ["O", 0.2957, 0.3324, 0.8283], ["O", 0.1809, 0.3391, 0.5981], ["O", 0.703, 0.8293, 0.6529], ["O", 0.6504, 0.5309, 0.9033], ["Ba", 0.5135, 0.0021, 0.6896], ["Ba", 0.7584, 0.8913, 0.8238], ["O", 0.795, 0.1494, 0.963], ["La", 0.6786, 0.0702, 0.8768], ["N", 0.8675, 0.0079, 0.891], ["Ba", 0.6145, 0.5179, 0.8147], ["La", 0.8736, 0.3891, 0.6914], ["La", 0.5009, 0.3251, 0.6823], ["Ba", 0.1162, 0.7712, 0.6954], ["O", 0.6692, 0.8117, 0.5966], ["O", 0.0331, 0.5111, 0.9624], ["O", 0.0423, 0.9837, 0.6475], ["La", 0.8303, 0.2975, 0.8103], ["O", 0.1542, 0.8394, 0.6], ["O", 0.8991, 0.6927, 0.9655], ["O", 0.9868, 0.0058, 0.5966], ["O", 0.2825, 0.2963, 0.6521], ["La", 0.2374, 0.4598, 0.683], ["Ba", 0.6568, 0.3584, 0.7523], ["La", 0.8362, 0.3373, 0.9376], ["O", 0.8165, 0.1687, 0.6003], ["O", 0.3179, 0.0737, 0.6822], ["La", 0.5454, 0.923, 0.941], ["O", 0.6402, 0.3223, 0.8337], ["N", 0.6935, 0.8429, 0.9569], ["La", 0.272, 0.5319, 0.8159], ["O", 0.6512, 0.6069, 0.7665], ["O", 0.5104, 0.67, 0.8374], ["Ba", 0.0673, 0.0766, 0.6953], ["O", 0.5938, 0.4886, 0.6483], ["La", 0.8528, 0.804, 0.6228], ["O", 0.8647, 0.2572, 0.8535], ["O", 0.7101, 0.4685, 0.7065], ["N", 0.8446, 0.6978, 0.8477], ["La", 0.12, 0.7858, 0.9449]]}, "definitions": "The barrier for holes is the channel's valence edge less the insulator's, and that for electrons is the insulator's conduction edge less the channel's. By our own rule, the glass's valence edge passes over one filled level for every 20 anions, which in oxides usually puts it 0.2 to 0.7 eV under the highest, and with nitrogen can put it further. Its conduction edge passes over up to as many empty levels that are spread over fewer than ten atoms.", "run_times": ["r²SCAN and HSE06 on the channel's crystal (4 atoms): 11 s on 16 vCPUs (Intel Xeon).", "melt, quench and vibrations of the glass with PET-MAD, 6 runs (91 atoms): 1,677 to 2,306 s each on 4 vCPUs (AMD EPYC).", "r²SCAN relaxation of the glass in the DFT code, 6 runs (91 atoms): 162 to 432 s each on 16 vCPUs (AMD EPYC).", "levels of the glass in the DFT code, once with HSE06 and twice with dielectric-dependent PBE0, 6 runs (91 atoms): 323 to 631 s each on 16 vCPUs (AMD EPYC, Intel Xeon).", "melt and quench of the insulator on the channel with PET-MAD, 10 runs (268 atoms): 1,029 to 1,307 s each on 16 vCPUs (AMD EPYC, Intel Xeon).", "r²SCAN relaxation of the stack in the DFT code, 10 runs (358 atoms): 549 to 4,227 s each on 16 vCPUs (AMD EPYC, Intel Xeon)."]}